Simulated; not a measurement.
{"formula": "Ce4Te3S4", "space_group": "C2/m", "property": "effective masses", "method": {"name": "r²SCAN+rVV10 without spin–orbit coupling or phonons, as the bare bands' conductivity masses, averaged over each edge's carriers at 300 K", "program": "The DFT code and BoltzTraP2 26.3.1", "known_error": "We have no test on magnets or on bands as narrow as its holes', whose masses depend strongly on the functional, and whose real carriers often hop as small polarons."}, "notes": ["A carrier's mass is the harmonic mean over directions.", "The distance to the next band is the least at one k-point, among the states within 0.1 eV of the edge.", "Spin–orbit coupling on its heavy atoms can change the masses markedly.", "The moments are held in their order, which a real crystal may have lost at 300 K. Another order, even of nearly the same energy, can halve or double a heavy mass.", "Values are capped at 50 mₑ. A heavier mass is only rough, and the interpolation's noise can make it far too light.", "Coordinates of k are in the reciprocal axes of the conventional cell.", "The remaining notes are on the crystal's structure and ground state.", "r²SCAN leaves the 4f electron of trivalent Ce at the Fermi level, which can make an insulator a metal. A partly filled 4f shell has several states in r²SCAN, and a calculation can end in one that is up to 0.1 eV per atom above the lowest.", "Beside the open 4f shell of trivalent Ce, Eu or Yb, the gap in r²SCAN+rVV10 usually opens at the 4f levels, and was 4 to 8 times too narrow in our tests on five oxides.", "r²SCAN+rVV10 can choose the wrong magnetic order, or give one to a crystal that really has none."], "caution": "Some of these results are doubtful; see the notes after them.", "structure": {"cell": {"a": 6.972, "b": 14.364, "c": 6.955, "beta": 101.26}, "sites": [["Ce", "8j", 0.2418, 0.3409, 0.7461], ["Te", "2a", 0, 0, 0], ["Te", "4i", 0.3704, 0, 0.6308], ["S", "4g", 0, 0.278, 0], ["S", "4h", 0, 0.216, 0.5]], "relaxed_in": "r²SCAN+rVV10", "starting_structure": "a calculated one, made by putting other elements into a structure from the Materials Project or the Crystallography Open Database and relaxing it with the learned potential PET-OMat"}, "values": {"electron_mass_mₑ": 0.93, "electron_masses_by_direction_mₑ": {"along [10−1]": 0.5, "along [101]": 1.4, "along b": 2.1}, "electron_density_of_states_mass_mₑ": 1.6, "effective_density_of_conduction_states_at_300_K_per_cm3": 4.9e+19, "conduction_bottom_at": "near k = (0.25, 1, −0.26)", "distance_to_the_next_conduction_band_of_its_spin_eV": 0.19, "hole_mass_mₑ": "over 50", "hole_masses_by_direction_mₑ": {"at 16° from [10−1]": "over 50", "along b": "over 50", "at 16° from [101]": "over 50"}, "hole_density_of_states_mass_mₑ": 35, "effective_density_of_valence_states_at_300_K_per_cm3": 5.2e+21, "valence_top_at": "Γ", "distance_to_the_next_valence_band_of_its_spin_eV": 0.0}, "ground_state": {"method": "r²SCAN+rVV10", "program": "dft", "energy_above_hull_meV_per_atom": 26, "magnetic_order": "antiferromagnetic", "kind_of_order_is_decided_in_this_method": false}, "notes_on_the_results": {"notes": ["Holes, whose edge lies at Γ: 130 mₑ at 16° from [10−1], 180 along b and 470 at 16° from [101], with a harmonic mean of 200. Their density-of-states mass, with all bands and valleys, is 35.2 mₑ. At the edge's own wavevector, the next band of its spin lies 0.03 eV lower. Among the states within 0.1 eV of the edge, that vertical distance falls to zero.", "HSE06 puts the valence top at zone-boundary point k = (0.5, 0.5, 0), so the holes' masses may differ from these.", "The gap of these bands, 0.60 eV, is well under HSE06's, 2.38, so their edges may be other states than the real ones, or have other shapes.", "The conduction band may be cerium's 4f, which r²SCAN misplaces.", "The remaining notes are on the crystal's structure and ground state.", "The magnetic order is undecided, since the lowest states are too close to rank with confidence.", "The gap depends on the order: in r²SCAN+rVV10 and on the same k-points, another state, with a net moment of 4.0 μB per formula unit, has a gap that is 0.11 eV narrower."]}, "run_times": {"this_property": ["r²SCAN+rVV10 single point with band energies, 5 runs (11 atoms, 135 k-points, spin-polarised): from 13 min (bands at 261 k-points) to 20 min (bands at 320 k-points) on 16 vCPUs (Intel Xeon), summing to 82 min.", "BoltzTraP2, band interpolation and Boltzmann transport (11 atoms, 16 bands, 555 irreducible k-points): 13 s on 4 vCPUs (AMD EPYC).", "Together these used 22 vCPU-hours."]}}